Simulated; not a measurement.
{"formula": "BaMgGa2", "space_group": "P2_1/m", "property": "optical response and colour of a metal", "method": {"name": "r²SCAN", "program": "dft", "known_error": "In our tests on 21 metals, its reflectance near 633 nm missed the measured one by 4 percentage points in the median, but by 19 to 28 in copper, TiN and AuAl₂, and in an earlier test by 38 in VN."}, "notes": ["The spectrum is that of independent particles, without local fields or spin–orbit coupling. The free electrons' damping isn't calculated, but taken as 0.1 eV. The transitions between bands are smeared by 0.1 eV, and their lifetimes, which would smooth peaks and dips, are left out.", "A reflectance is a flat surface's at normal incidence, and the colour is that of its mirror reflection in daylight. They and ε are means over polarisations. The film is free-standing and has that mean ε, and the sunlight is AM1.5G. The sphere is far smaller than the wavelength, and a value for a range is a mean over photon energy.", "The lowest plasmon is taken as the first energy at which ε₁ rises through zero with an ε₂ under 2, or under 5 if that zero is sharp. The strongest peak of energy loss can lie far higher. Over 8 eV ε₁ often grazes zero, so the plasmon can be many eV wide, and another zero could have counted. Its energy hasn't been tested against measurement."], "caution": "The crystal's structure or ground state is in some doubt; see the notes after the results.", "values": {"unscreened_plasma_energy_of_free_electrons_eV": 2.65, "least_unscreened_plasma_energy_over_polarisations_eV": 1.33, "polarisation_of_plasmon_and_onset": "in the direction in which the crystal conducts best", "lowest_plasmon_eV": 10.37, "interband_onset_eV": null, "reflectance_percent": {"450 nm": 56, "550 nm": 52, "633 nm": 52, "650 nm": 52}, "permittivity_at_633_nm": {"ε1": 2.0, "ε2": 17}, "interband_ε2": {"0.5 eV": 24, "0.75 eV": 26, "1 eV": 17, "1.25 eV": 19, "1.5 eV": 25, "2 eV": 16, "3 eV": 16, "5 eV": 4.6}, "colour_CIELAB": {"L*": 77, "a*": 2, "b*": -3, "C*": 4}, "sunlight_absorbed_by_an_opaque_piece_percent": 48, "daylight_through_a_10_nm_film_percent": 28, "width_of_hyperbolic_range_eV": 0.0, "absorption_of_a_small_sphere_in_water_um2_per_um3": {"400 to 700 nm": 13, "700 to 1350 nm": 4.5}, "mean_interband_ε2_from_800_to_2500_nm": 22}, "structure": {"cell": {"a": 4.722, "b": 7.151, "c": 6.761, "beta": 89.69}, "sites": [["Ba", "2e", 0.2394, 0.25, 0.1301], ["Mg", "2e", 0.8031, 0.25, 0.578], ["Ga", "4f", 0.3041, 0.0647, 0.6504]], "relaxed_in": "r²SCAN", "starting_structure": "a calculated one from the Alexandria database"}, "ground_state": {"method": "r²SCAN", "program": "dft", "energy_above_hull_meV_per_atom": 83, "magnetic_order": "none"}, "notes_on_the_results": {"notes": ["The free electrons' plasma energy is 2.65 eV (3.4 along b, 2.8 along a and 1.3 along c). The plasmon is given for light polarised in the direction in which the crystal conducts best. That polarisation's ε₁ first rises through zero at 1.20 eV, but with an ε₂ of 19 that is too damped to count as a plasmon. The lowest zero that is sharp, or has little loss, is the plasmon at 10.37 eV.", "Up to 8 eV, the mean ε₂ of the transitions between bands has local peaks of 25 at 1.5 eV and 19 at 2.8 eV. For light polarised in the direction in which the crystal conducts best, the ε₂ of the transitions between bands is already over 1 at 0.3 eV, the lowest energy that is looked at, so no onset is given. A clear window, in which it stays under 1 just above the plasmon, is looked for only where the plasmon lies under 5 eV.", "At 633 nm, by axis, ε is −11 + 19i at 7° from a, 4.2 + 23i along b and 13 + 9.0i nearly perpendicular to the ab plane. Depending on the polarisation, the reflectance runs from 38 to 66%, a contrast of 29 points by the unrounded values.", "The absorption of a small sphere of it in water has no strong, clear peak between 0.5 and 5 eV, but rises to 117 μm² per μm³ by 5 eV. The sphere's plasmon needs ε₁ near −3.5 and a small ε₂.", "From 1.55 eV to 3.12 eV, ε₁ is negative for one polarisation and positive for another, and that is the widest of several such stretches. But to count as hyperbolic it has to be larger in size than ε₂ in both, and no such range is 0.05 eV wide. Within that stretch it comes nearest at 2.00 eV, where ε is −10 + 17i at 7° from a and 13 + 9.1i nearly perpendicular to the ab plane.", "The remaining notes are on the crystal's structure and ground state.", "The crystal's relaxation moved far from the starting structure."]}, "run_times": {"this_property": ["r²SCAN single point with independent-particle optics (8 atoms, 270 k-points, 135-point k-mesh for the optics, 120 bands, k·p interpolation between the k-points): 2.5 min on 4 vCPUs (Intel Xeon)."]}}